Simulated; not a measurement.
{"formula": "SrVO3", "space_group": "I4/mcm", "property": "Bader charges", "method": {"name": "r²SCAN+U (U = 1 eV on V), with Bader's analysis of the density", "program": "our DFT code", "known_error": "In our tests on over 100 crystals, our DFT code's and VASP's mean charges of an element differed by 0.01 e in the median, and by about 0.3 e at most, in perchlorates, where our DFT code's match a calculation with all the electrons."}, "notes": ["Sites are numbered by element in the order of the structure's list, and are given only where an element's atoms differ by 0.05 e or more.", "A Bader charge is not an oxidation state: in a salt it's usually smaller, and in an alloy it also counts how the atoms share the space.", "Our own script averages the atoms' charges, and gives any maximum of the density on a bond between two like atoms of a non-metal or metalloid to those atoms.", "The remaining notes are on the crystal's structure and ground state.", "r²SCAN+U can choose the wrong magnetic order, or give one to a crystal that really has none.", "A U can give moments to a compound with one d electron that really has none, as it does the metal SrVO₃, and VO₂, whose ions really pair.", "With a U, an order of the d orbitals can distort a crystal far more than it really does."], "values": {"mean_charges_e": {"Sr": 1.63, "V": 2.21, "O": -1.28}, "charges_of_unlike_sites_e": {"O1": -1.32, "O2": -1.26}, "mean_basin_volumes_Å3": {"Sr": 15.1, "V": 6.7, "O": 11.9}}, "structure": {"cell": {"a": 5.403, "c": 7.871}, "sites": [["Sr", "4a", 0, 0, 0.25], ["V", "4d", 0, 0.5, 0], ["O", "4b", 0, 0.5, 0.25], ["O", "8h", 0.2416, 0.7416, 0]], "relaxed_in": "r²SCAN+U (U = 1 eV on V)", "starting_structure": "a calculated one from the Open Quantum Materials Database"}, "ground_state": {"method": "r²SCAN+U", "program": "our DFT code", "energy_above_hull_meV_per_atom": 0, "magnetic_order": "antiferromagnetic"}, "notes_on_the_results": {"notes": ["The remaining notes are on the crystal's structure and ground state.", "The crystal's relaxation began in space group R-3c with 10 atoms in the primitive cell, and didn't keep that symmetry, though it ended within 0.03 Å of some that it had lacked."]}, "run_times": {"this_property": ["Our DFT code, r²SCAN+U single point with Bader charges (20 atoms, 405 k-points, spin-polarised): 86 s on 16 vCPUs (AMD EPYC)."]}}